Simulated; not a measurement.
{"formula": "Nb2WSe6", "space_group": "C2/m", "property": "one free layer's structure and bands, and the energy to peel it off the crystal", "method": {"name": "r²SCAN+rVV10", "program": "dft", "known_error": "In our tests its exfoliation energies lay within the wide scatter of measurements for three crystals and 35% under the one measurement for a fourth, and of gapless layers only graphene has been compared, whose work function it put 0.3 eV too low."}, "notes": ["The layer's values leave out spin–orbit coupling.", "The shortest contact between the crystal's layers is Se–Se.", "The layer was relaxed with about 14 Å of vacuum between its images, keeping its symmetry, and wasn't tested for distortions or unstable vibrations. Its cell is converged to about 0.3% by its stress, with any steps made between relaxations in fixed cells.", "The space group and the ground state are the bulk crystal's, as are the sizes of the errors in the later notes, though their warnings about the method hold for the layer too."], "caution": "Some of these results are doubtful; see the notes after them.", "values": {"exfoliation_energy_meV_per_Å2": 23.4, "exfoliation_energy_meV_per_atom": 80, "exfoliation_energy_from_a_better_stacking_meV_per_Å2": 24.7, "layer_band_gap_eV": 0.0, "layer_states_at_fermi_level_per_eV_per_atom": 0.29, "layer_band_overlap_eV": 0.08, "layer_work_function_eV": 5.4, "layer_magnetic_order": "none", "layer_thickness_between_outermost_nuclei_Å": 3.6, "layer_strain_when_freed_percent": {"least": -0.6, "greatest": -0.4}, "layer_spacing_in_the_crystal_Å": 6.46, "shortest_contact_between_layers_Å": 3.59}, "structure": {"free_layer": {"layer_group_in_its_standard_setting": "c2/m11", "cell": {"a": 3.427, "b": 9.009, "gamma": 100.96}, "columns": ["element", "x", "y", "height_Å"], "atoms": [["Nb", 0.3535, 0.7071, -0.046], ["Nb", 0.6465, 0.2929, 0.046], ["W", 0.0, 0.0, 0.0], ["Se", 0.8912, 0.7824, -1.798], ["Se", 0.5484, 0.0968, -1.74], ["Se", 0.221, 0.4421, -1.447], ["Se", 0.779, 0.5579, 1.447], ["Se", 0.4516, 0.9032, 1.74], ["Se", 0.1088, 0.2176, 1.798]], "relaxed_in": "r²SCAN+rVV10"}, "bulk_crystal": {"cell": {"a": 16.404, "b": 3.44, "c": 7.515, "beta": 111.19}, "sites": [["Nb", "4i", 0.3529, 0, 0.7094], ["W", "2a", 0, 0, 0], ["Se", "4i", 0.1678, 0, 0.0619], ["Se", "4i", 0.1731, 0, 0.5689], ["Se", "4i", 0.4895, 0, 0.2483]], "relaxed_in": "r²SCAN+rVV10", "starting_structure": "a calculated one from the Alexandria database"}}, "ground_state": {"method": "r²SCAN+rVV10", "program": "dft", "energy_above_hull_meV_per_atom": 88, "magnetic_order": "none"}, "notes_on_the_results": {"notes": ["By an estimate from runs of rigid layers, the crystal would gain 1.3 meV/Å² by sliding its layers to another stacking.", "The layer's bands overlap only slightly, and the method makes gaps too narrow, so the real layer may have one."]}, "run_times": {"this_property": ["r²SCAN+rVV10 single point, 13 runs (9 atoms): from 16 s (96 k-points, cell with vacuum) to 70 s (1,056 k-points) on 16 vCPUs, summing to 6.7 min.", "r²SCAN+rVV10 relaxation in a fixed cell, 5 runs (9 atoms, 96 k-points, cell with vacuum): from 15 s to 38 s (both of those: 6 steps) on 16 vCPUs, summing to 2.4 min.", "r²SCAN+rVV10 single point with band energies, 3 runs (9 atoms, 96 k-points, cell with vacuum): from 19 s (bands at 34 k-points) to 22 s (bands at 116 k-points) on 16 vCPUs (AMD EPYC), summing to 61 s.", "Together these used 2.7 vCPU-hours."]}}